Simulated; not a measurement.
{"material": "amorphous Hf₄₄Zr₃₅Y₂₁ oxynitride with 8% N", "nominal_atomic_percent": {"Hf": 15.59, "N": 5.17, "O": 59.4, "Y": 7.44, "Zr": 12.4}, "how_its_cells_were_made": "The learned potential PET-MAD-S 1.6 cooled 6 melts of about 96 atoms (starting temperature 4300 to 4500 K) at 94 to 880 K/ps, with its pressure corrected to DFT's, to 45% of their starting temperature, and then to 300 K in a few ps. VASP, in r²SCAN+rVV10 without spin, then relaxed each glass's atoms and volume at 0 K. Springs kept the hot anions from pairing. So fast a quench leaves more disorder than a real glass has, and the composition may really crystallise or unmix.", "cell": "Number 1 of 6. One cell's values scatter about the glass's.", "atoms_in_the_cell": {"Hf": 15, "N": 5, "O": 57, "Y": 7, "Zr": 12}, "structure": {"method": "A learned potential's quench, last relaxed in r²SCAN+rVV10 by our DFT code.", "cubic_cell_side_angstrom": 10.862, "positions_angstrom": {"Hf": [[5.35, 9.24, 8.59], [2.74, 7.48, 9.36], [0.08, 6.48, 10.7], [8.07, 7.82, 0.26], [10.11, 2.9, 5.54], [1.36, 0.96, 3.72], [5.82, 3.54, 7.57], [3.4, 8.88, 3.55], [6.89, 2.26, 0.14], [3.74, 6.47, 6.32], [0.3, 4.97, 3.1], [8.75, 3.91, 8.69], [5.61, 5.96, 9.57], [2.88, 3.14, 6.23], [7.89, 0.78, 7.97]], "N": [[8.36, 8.58, 5.19], [2.74, 7.77, 5.06], [4.51, 7.03, 8.22], [0.04, 0.52, 1.98], [8.18, 1.0, 0.8]], "O": [[8.62, 2.15, 4.34], [6.29, 7.99, 10.0], [10.61, 7.91, 6.46], [9.32, 7.53, 9.5], [4.65, 4.14, 9.21], [1.22, 5.68, 1.35], [3.83, 9.15, 10.05], [2.0, 7.59, 7.54], [6.48, 10.73, 9.11], [1.41, 10.54, 7.4], [9.44, 9.11, 0.81], [6.91, 2.37, 8.91], [6.98, 5.07, 8.44], [5.65, 1.52, 3.85], [0.26, 2.69, 3.68], [5.28, 1.46, 1.05], [8.94, 6.14, 6.94], [7.84, 5.37, 3.73], [6.93, 8.4, 7.55], [3.24, 2.13, 4.46], [9.79, 3.93, 1.96], [1.19, 8.19, 10.53], [3.92, 6.4, 0.03], [0.08, 10.27, 4.68], [10.4, 4.89, 5.08], [7.57, 3.27, 6.55], [2.19, 4.83, 3.64], [9.64, 1.1, 6.59], [4.3, 9.77, 1.7], [2.26, 5.01, 6.54], [1.11, 2.03, 5.9], [10.44, 6.91, 3.49], [4.2, 7.23, 2.55], [4.82, 4.27, 3.08], [5.31, 9.75, 4.14], [4.59, 1.96, 6.83], [10.41, 3.59, 7.42], [2.77, 10.5, 4.78], [1.65, 5.74, 9.41], [9.43, 1.86, 9.04], [5.51, 6.93, 5.39], [9.13, 10.09, 8.45], [4.71, 4.43, 6.11], [4.74, 9.78, 6.74], [1.74, 9.18, 2.47], [6.61, 6.15, 0.67], [9.28, 6.44, 1.08], [2.21, 2.66, 8.15], [6.81, 8.72, 1.62], [2.67, 1.07, 2.18], [8.02, 3.93, 10.66], [1.06, 0.74, 9.94], [3.27, 3.64, 1.07], [7.09, 0.14, 6.16], [10.13, 5.11, 9.44], [7.16, 3.13, 2.14], [8.49, 10.69, 3.21]], "Y": [[6.65, 3.55, 4.36], [2.63, 3.86, 9.9], [0.36, 5.75, 7.35], [2.25, 10.38, 0.64], [6.44, 10.77, 2.31], [9.9, 0.08, 10.59], [10.4, 9.14, 2.75]], "Zr": [[7.98, 4.9, 1.64], [5.01, 8.1, 0.9], [9.02, 6.56, 4.92], [3.36, 5.39, 2.17], [4.59, 0.53, 5.37], [8.92, 8.17, 7.65], [8.85, 10.69, 5.12], [6.3, 8.65, 5.61], [4.16, 2.39, 2.48], [0.58, 1.36, 7.99], [1.42, 9.04, 6.1], [9.36, 1.84, 2.39]]}}, "density": {"method": "The volume that VASP's r²SCAN+rVV10 gave after the learned potential's quench.", "known_error": "It was 4% from the measured density (root mean square) in 45 oxide glasses and dense films.", "g_per_cm3": 6.97}, "thermal_conductivity": {"method": "Calculated by the harmonic theory of Allen and Feldman, in r²SCAN+rVV10 without spin, by our plane-wave PAW DFT code. That relaxed the cell's atoms again at its volume, to 0.003 eV/Å, and found its force constants by perturbation theory, at 500 eV and Γ. They were interpolated to 4×4×4 wavevectors, with the long-ranged forces of the Born charges. A mode's diffusivity sums its couplings to the others by the heat flux, and we gave that sum's delta function a Gaussian's standard deviation of 1.1 meV, which is four spacings of the lower half of the modes. The modes have Bose–Einstein statistics, and the structure is frozen at every temperature. Anharmonicity, the long free paths of sound waves, any electrons' heat and a film's interfaces are left out.", "known_error": "It usually reads low, and it failed its check on films. For about 55 bulk oxide glasses at room temperature, it gave a median 0.8 of the measured value, and 0.65 to 1.1 for eight in ten. About a quarter of those were measured as diffusivities, which we multiplied by our own heat capacities. For 19 oxide and nitride films the median was 0.8 too, but that range was 0.5 to 1.6, and it predicted the changes between one laboratory's films no better than assuming none. In–Zn and In–Ga–Zn oxides read 0.45 to 0.75, and no oxide of Hf or Zr could be checked. Other temperatures are nearly unchecked, and the cold values can be much lower still, as Si₃N₄'s was at 100 K.", "at_300_k_w_per_m_k": 0.831, "along_x_y_and_z_at_300_k_w_per_m_k": [0.858, 0.792, 0.843], "by_temperature_w_per_m_k": {"100 K": 0.424, "150 K": 0.581, "200 K": 0.695, "250 K": 0.775, "300 K": 0.831, "400 K": 0.9, "500 K": 0.937, "600 K": 0.959}}, "dielectric_response": {"method": "Perturbation theory in r²SCAN+rVV10 by our DFT code, on a shifted 2×2×2 mesh, with the ions' part from the harmonic modes at Γ. One soft mode can dominate that part in a cell.", "known_error": "These weren't themselves checked against measurements. In 356 oxide cells both constants were a median 2% above those of a method in VASP, whose static constant erred by about 25% against measured oxides. That one was 1.6 to 1.8 times too high for five of nine films with much La or Zr, and only 0.4 to 0.6 of the four highest measured constants, those of Nb₂O₅, SrTa₂O₆, LaLuO₃ and a bismuth borate.", "electronic_dielectric_constant": 4.48, "static_dielectric_constant": 19.0, "mean_born_charges_e": {"Hf": 4.86, "N": -3.09, "O": -2.52, "Y": 3.96, "Zr": 4.89}}, "notes_on_the_results": {"remarks": ["2 of the 6 melts showed Bragg peaks at first, and ended amorphous only when cooled again, faster."]}, "run_times": ["r²SCAN+rVV10 relaxation, perturbation theory with a field and Allen–Feldman sums in our DFT code (96 atoms): 650 s on 16 vCPUs (AMD EPYC)."]}